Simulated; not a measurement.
{"formula": "Co(CO3)(O2)", "space_group": "P1", "property": "orbital make-up of the electronic states", "method": {"name": "r²SCAN+U+rVV10 (U = 2.3 eV on Co), with Löwdin's projections of the states", "program": "our DFT code", "known_error": "In our tests on eleven compounds of Cr to Ni, VASP's U, which acts on other orbitals than our DFT code's, gave the d states 1 to 9 points more of the valence edge, in one made the lowest empty state another band's, and moved the d states' centre up by up to 0.4 eV and the anion's p down by up to 0.6 in the five where those were compared, while another choice of orbitals often changes a share by 10 to 60% of itself."}, "notes": ["Our DFT code projects the states on free atoms' orbitals, made orthogonal by Löwdin's method, and our own script averages over energy, so counts and shares are approximate.", "A shell's centre is the mean energy of the middle 80% of its filled states, over all its element's atoms, and its marks are the means around their 10% and 90% points. Its count includes its share of the bonds, so a formally empty shell has one too.", "What a shell has below the lowest energy that is counted, as in the 2s bands of N, O and F, is left out, so its count can be short.", "Energies are from the valence-band top, and states are counted down to −12 eV. A shell may have gaps between its marks, so its centre is a mean and needn't be a level. Weight in a distant band can pull a mark far out, and the centre too.", "The U lowers the filled states of the shell that it acts on and raises the empty ones, so these figures depend on its size.", "The shares of the highest filled and the lowest empty state are means over any states that are degenerate with them. Those within 0.3 eV can differ, since a flatter band nearby can outweigh that state.", "The rest of the states lies in shells that aren't named, such as most elements' outer s, or in no orbital, as between the atoms. Most metals' empty p shells aren't projected on, so their neighbours' counts and shares take in part of that weight.", "The remaining notes are on the crystal's structure and ground state.", "In our tests on oxides, the gap in r²SCAN with a U missed measured ones by 0.5 eV on average, and was about as often too wide as too narrow.", "r²SCAN+U+rVV10 can choose the wrong magnetic order, or give one to a crystal that really has none."], "caution": "The crystal's structure or ground state is in some doubt; see the notes after the results.", "structure": {"cell": {"a": 3.18, "b": 4.552, "c": 5.794, "alpha": 80.11, "beta": 82.1, "gamma": 86.92}, "sites": [["Co", "1a", 0, 0, 0], ["C", "1a", 0.5865, 0.4383, 0.0792], ["O", "1a", 0.0401, 0.7292, 0.5486], ["O", "1a", 0.1645, 0.9323, 0.6289], ["O", "1a", 0.5012, 0.7214, 0.0769], ["O", "1a", 0.4964, 0.3103, 0.9079], ["O", "1a", 0.792, 0.2889, 0.2329]], "relaxed_in": "r²SCAN+U+rVV10 (U = 2.3 eV on Co)", "starting_structure": "a calculated one from the Alexandria database"}, "values": {"filled_shells": {"Co 3d": {"electrons_per_atom": 7.2, "centre_eV": -2.6, "lower_mark_eV": -5.3, "upper_mark_eV": -0.5}, "C 2p": {"electrons_per_atom": 1.4, "centre_eV": -6.5, "lower_mark_eV": -7.7, "upper_mark_eV": -4.1}, "O 2p": {"electrons_per_atom": 4.4, "centre_eV": -4.39, "lower_mark_eV": -8.3, "upper_mark_eV": -0.9}}, "shares_within_0.3_eV_of_the_valence_band_top_percent": {"O 2p": 74, "Co 3d": 24, "the rest": 1}, "shares_within_0.3_eV_of_the_conduction_band_bottom_percent": {"O 2p": 96, "Co 3d": 2, "the rest": 2}, "shares_of_the_highest_filled_state_percent": {"O 2p": 86, "Co 3d": 13, "the rest": 1}, "shares_of_the_lowest_empty_state_percent": {"O 2p": 96, "Co 3d": 1, "the rest": 2}, "other_spins_edge_below_the_valence_band_top_eV": 0.26, "other_spins_edge_above_the_conduction_band_bottom_eV": 1.67, "top_and_bottom_have_opposite_spins": false}, "ground_state": {"method": "r²SCAN+U+rVV10", "program": "our DFT code", "energy_above_hull_meV_per_atom": 124, "magnetic_order": "ferrimagnetic", "kind_of_order_is_decided_in_this_method": false}, "notes_on_the_results": {"notes": ["The remaining notes are on the crystal's structure and ground state.", "The crystal holds O₂ or O₃ units that are hardly reduced. They gain from oxygen's fitted energy without having reacted, so it looks more stable than it is.", "The magnetic order is undecided, since the lowest states are too close to rank with confidence.", "The electrons with a U may settle in several states, and this is the lowest that a search found in this cell."]}, "run_times": {"this_property": ["Our DFT code, r²SCAN+U+rVV10 single point with density of states (7 atoms, 240 k-points, 2,340-point k-mesh for the density of states, spin-polarised): 2.5 min on 16 vCPUs (Intel Xeon)."]}}